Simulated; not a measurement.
{"formula": "LaAl4", "space_group": "I4/mmm", "property": "surface energy and work function", "of": {"face": "(0 0 1)", "termination": "half a plane of La, with Al at 1.28 Å beneath it as cut"}, "method": {"name": "r²SCAN on a slab", "program": "dft", "known_error": "In our r²SCAN tests, work functions were 0.2 eV too low on average and up to 0.7 (37 faces of 16 crystals), and five elements' mean surface energies within 21% of measurement; compounds' are untested."}, "notes": ["The surface stress is rough: in our test on one face of a metal, it went from 0.8 to 1.9 N/m with the mesh and the thickness.", "The cut leaves half of one plane on each side, and a face that ends in a whole plane can have very different values.", "The cut breaks 42.0 La–Al (3.34 to 3.54 Å) and 5.2 Al–Al (2.57 Å) bonds per nm², for the two new faces together.", "The slab is bare and stoichiometric. A learned potential (PET-OMat) chose its cut and starting positions, from which r²SCAN relaxed it. A reconstruction may have been missed, and no other thickness was tried."], "structure": {"cell": {"a": 4.366, "c": 11.133}, "sites": [["La", "2a", 0, 0, 0], ["Al", "4d", 0, 0.5, 0.25], ["Al", "4e", 0, 0, 0.3846]], "relaxed_in": "r²SCAN", "starting_structure": "a calculated one from the Materials Project", "slab": {"atoms": 30, "thickness_A": 16.7, "surface_cell": {"a": 4.37, "b": 8.73, "gamma": 90.0}}}, "values": {"surface_energy_J_per_m2": 1.04, "work_function_eV": 2.99, "tensile_surface_stress_averaged_over_directions_N_per_m": 0.7, "outer_atoms_move_out_from_slab_middle_A": {"La": -0.46}}, "ground_state": {"method": "r²SCAN", "program": "dft", "energy_above_hull_meV_per_atom": 5, "magnetic_order": "none"}, "notes_on_the_results": {"notes": ["The remaining notes are on the crystal's structure and ground state.", "The crystal's relaxation began in space group Imm2 with 15 atoms in the primitive cell, and ended within 0.03 Å of the higher symmetry of space group I4/mmm."]}, "run_times": {"this_property": ["The learned potential PET-OMat, first guess at the structure, which DFT may not use (5 atoms): 8 s on 4 vCPUs (AMD EPYC).", "The learned potential PET-OMat, screening and relaxations of candidate slabs, 3 runs (at most 112 atoms): from 33 s (1 face) to 2.7 min (12 faces) on 16 vCPUs (AMD EPYC), summing to 4.3 min.", "r²SCAN relaxation in a fixed cell, 4 runs (cell with vacuum): from 29 s (30 atoms, 45 k-points, 4 steps) to 47 s (40 atoms, 36 k-points, 5 steps) on 16 vCPUs (AMD EPYC), summing to 2.3 min.", "r²SCAN single point, 6 runs: from 15 s (10 atoms, 1,040 k-points) to 41 s (40 atoms, 65 k-points, cell with vacuum) on 16 vCPUs (AMD EPYC), summing to 2.5 min.", "r²SCAN single point, 2 runs (5 atoms): 31 s (2,704 k-points) and 43 s (2,025 k-points) on 4 vCPUs (AMD EPYC).", "Together these used 2.5 vCPU-hours.", "These runs were for 4 cuts of its faces together."]}}